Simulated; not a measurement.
{"material": "amorphous SiO₂/largely crystalline HfO₂ with an oxide layer of 75% Ho and 25% Ti", "family": "dipole layers between amorphous silica and largely crystalline hafnia", "design": {"dopant": "Ti", "codopant": "Ho", "share": 75}, "added_cations_1e14_per_cm2": {"Ho": 5.44, "Ti": 1.81}, "method": "Learned potentials made this structure. NEP89 quenched the two films, and PET-MAD relaxed them, and then, with every mass set to 25 u, melted the middle of the stack at 5000 K, held it at 3200 K for 4.5 ps, cooled it to 1400 K in 9 ps and then to 100 K, and relaxed it. r²SCAN in our DFT code at 500 eV (PAW, Γ point, dipole correction) then relaxed it for up to 12 steps, towards 0.12 eV/Å. Atoms tagged 0 stayed where the potentials put them, and those tagged 2 moved as one body. The undoped stacks' and crystalline oxides' values were calculated beforehand in our DFT code, with the same PAW files. A threshold shift is the vacuum step of a blank, which is the same stack with a layer of HfO₂, less this stack's. The learned potential is poor for open 4f shells, so it melted Y in place of Ho, and only the DFT relaxation tells the two apart. There Ho is trivalent, with its 4f electrons held in the core, so their levels are left out of the gap.", "check_against_measurements": "This method missed its check: for six elements, differences between mean shifts were 0.32 V off, where 0.25 was allowed and predicting no change gives 0.44. That supports a large change's direction, and not its size. The other quantities are unchecked. No measured shift was compared for Ho. Measured with Ti alone, in other stacks: about +0.25 V for 1 nm of its oxide (Maeng et al., Applied Physics Letters 96, 082905, 2010).", "limits": "There is no silicon channel, gate metal or fixed charge, and the layer was put at the interface by hand. The potentials have no explicit long-range electrostatics. PET-MAD's energies favour large dipoles more than r²SCAN's do, so it probably exaggerates differences between layers. The slab's free faces can set its gap. The melt's height is fixed by an assumed volume for each oxide, which the added thickness mostly repeats.", "note": "This is one small glass. Its step scatters from glass to glass by 0.6 to 1.2 V, depending on the layer, so only the mean of many is a prediction. A state's shares are as our DFT code divides it among the atoms, and another division would give other shares.", "caution": "Some of these results are doubtful; see the notes after them.", "zero_of_the_shifts": "The blank only adds HfO₂ to HfO₂, which should shift nothing, yet its vacuum step lies 0.26 ± 0.05 V from that of the stack with no layer, for an unknown cause. So the zero of these shifts is unsure by about that much, and those from the blank were mostly more negative than the measured ones. This layer's mean shift is negative from the blank and positive from the stack with no layer, so the calculation doesn't show which way it moves a threshold.", "threshold_shift_of_all_cells_V": {"mean": -0.199, "standard_error": 0.074, "cells": 127, "mean_from_the_stack_with_no_layer": 0.061}, "r2SCAN": {"vacuum_step_hafnia_less_silica_eV": -2.014, "slab_gap_eV": 2.717, "highest_filled_state_shares": {"O": 0.95, "Si": 0.04, "Hf": 0.0, "Ho": 0.01, "Ti": 0.0}, "lowest_empty_state_shares": {"O": 0.22, "Si": 0.01, "Hf": 0.0, "Ho": 0.01, "Ti": 0.75}, "threshold_shift_V": 0.396, "largest_force_left_eV_per_angstrom": 0.069, "dopants": {"Ho": {"effective_coordination_number": 5.8, "oxygen_bond_angstrom": 2.252, "share_of_its_oxygens_on_Si": 0.43, "share_of_its_oxygens_on_Hf": 0.54}, "Ti": {"effective_coordination_number": 4.95, "oxygen_bond_angstrom": 1.913, "share_of_its_oxygens_on_Si": 0.67, "share_of_its_oxygens_on_Hf": 0.22}}, "Si_O_Si_bridges": 40, "oxygens_on_one_Si": 16, "O_O_bonds": 0}, "structure_from_the_learned_potentials": {"cell_angstrom": [10.5, 10.5, 29.0], "elements": "O O O O O O Si Si O Si Si O Si Si O O O Si O O O O O Si O Si O O O O O O Si O O Si Si Si O Si O O O O Si O O O Si O O Si Si Si O Si O O O Si O Si O O O Si O O O Si O O O Hf O Hf O O Hf O O O O O Hf Hf O O O O O O Hf O Hf O O O O Hf O O O O O O Hf Hf Hf Hf O O Hf O O O Hf Hf O O O Hf O O O Hf Hf Hf O Hf O O O Hf Hf O O Hf O O O O O Hf O Ho Ho O O Ho Ho O Ho O O O O Ti O O O O O Ti Ho", "tags": "010010110101110000001111100001100101110110010101000011100010001111111111211221122212122212112112111122211112121122222122212122222121121112112111111111111111111111111", "positions_angstrom": [[6.141, 8.973, 7.298], [0.512, 1.446, 12.191], [9.391, 1.949, 9.058], [10.166, 5.298, 6.252], [1.562, 8.108, 9.848], [6.963, 2.756, 8.411], [8.345, 3.221, 9.19], [0.674, 8.706, 14.282], [1.742, 6.793, 5.48], [3.195, 8.439, 10.192], [8.683, 5.002, 6.858], [8.706, 0.419, 11.115], [10.444, 1.06, 13.654], [3.575, 8.285, 13.195], [5.403, 3.307, 6.453], [3.148, 7.397, 7.657], [1.824, 9.548, 7.981], [3.17, 6.574, 6.252], [3.683, 3.306, 8.431], [4.172, 9.455, 9.048], [4.136, 1.445, 13.296], [7.162, 9.286, 12.527], [9.434, 5.968, 11.688], [3.816, 3.147, 10.046], [3.218, 8.968, 11.726], [0.199, 6.823, 6.003], [8.494, 9.266, 6.574], [4.538, 7.1, 5.524], [6.724, 8.22, 5.003], [4.095, 4.642, 10.57], [0.333, 3.839, 10.97], [7.877, 6.436, 6.637], [0.592, 8.653, 8.568], [2.448, 2.431, 10.553], [10.077, 9.801, 9.052], [9.014, 0.415, 9.539], [9.655, 6.687, 13.139], [5.107, 6.796, 16.971], [7.638, 0.006, 8.812], [9.439, 4.324, 11.658], [3.716, 6.898, 16.265], [3.407, 5.007, 6.504], [8.854, 4.558, 8.432], [0.337, 5.946, 14.001], [5.357, 8.448, 5.941], [8.217, 6.541, 13.877], [4.016, 9.436, 6.283], [5.076, 3.645, 13.212], [8.147, 7.855, 5.792], [7.968, 3.675, 6.173], [6.979, 1.038, 6.465], [7.304, 10.127, 7.286], [5.29, 2.195, 12.396], [5.033, 5.831, 9.924], [0.206, 2.165, 14.85], [4.506, 4.257, 7.42], [0.11, 7.644, 7.404], [5.345, 5.358, 8.333], [5.193, 8.049, 18.093], [3.329, 9.028, 7.732], [9.567, 7.525, 5.024], [6.842, 2.643, 6.801], [8.243, 3.657, 10.766], [0.218, 8.178, 15.731], [1.953, 3.369, 13.006], [7.79, 0.23, 12.446], [4.056, 7.103, 10.093], [6.708, 1.454, 12.585], [6.364, 6.149, 10.736], [1.316, 2.746, 11.625], [10.158, 8.242, 13.083], [4.98, 2.265, 10.801], [10.335, 3.574, 23.995], [4.609, 0.399, 15.142], [5.103, 0.056, 18.482], [10.333, 10.265, 22.47], [5.084, 9.146, 22.182], [8.464, 5.501, 18.231], [5.124, 6.682, 19.939], [5.083, 6.424, 21.983], [5.084, 3.895, 22.173], [6.832, 3.575, 23.992], [1.665, 0.122, 18.448], [8.583, 9.15, 22.177], [5.09, 1.479, 19.904], [6.833, 5.013, 22.463], [10.336, 6.381, 23.935], [10.331, 1.131, 23.947], [6.751, 5.271, 20.239], [1.582, 9.145, 22.178], [10.354, 5.379, 20.27], [1.79, 5.454, 18.228], [1.583, 7.672, 23.567], [3.42, 5.267, 20.296], [3.344, 4.005, 18.69], [8.584, 3.9, 22.181], [10.125, 0.298, 16.876], [1.567, 8.126, 18.112], [8.616, 2.799, 18.27], [6.806, 9.364, 18.742], [5.091, 1.174, 21.986], [8.583, 6.427, 21.98], [3.33, 8.821, 23.997], [6.852, 2.56, 20.058], [10.395, 2.552, 20.092], [3.334, 0.04, 20.319], [6.887, 3.96, 18.496], [1.583, 2.426, 23.572], [8.609, 1.468, 19.874], [5.083, 7.674, 23.57], [5.05, 5.532, 18.128], [9.538, 3.829, 13.213], [10.336, 5.011, 22.464], [3.334, 6.378, 23.939], [1.588, 6.422, 21.981], [10.332, 8.822, 23.994], [3.333, 10.259, 22.469], [3.336, 9.404, 18.504], [6.833, 6.381, 23.938], [6.834, 8.823, 23.996], [8.584, 1.179, 21.986], [1.575, 1.478, 19.929], [1.585, 3.893, 22.177], [0.874, 10.332, 14.237], [3.335, 3.572, 23.994], [3.334, 5.011, 22.464], [8.583, 7.677, 23.565], [5.085, 2.427, 23.568], [3.336, 1.13, 23.938], [8.633, 6.772, 19.826], [1.58, 1.172, 21.989], [6.828, 0.023, 20.406], [10.368, 7.854, 19.96], [6.834, 10.265, 22.471], [10.331, 9.368, 18.324], [8.039, 0.356, 18.246], [6.436, 6.765, 16.14], [8.584, 2.427, 23.572], [1.766, 2.762, 18.113], [10.203, 0.002, 20.12], [6.838, 1.132, 23.946], [10.306, 4.589, 16.146], [3.302, 2.603, 20.16], [1.575, 6.778, 19.814], [8.875, 0.635, 13.689], [10.386, 4.104, 18.466], [1.678, 6.548, 16.117], [2.158, 8.049, 14.034], [6.417, 0.584, 15.772], [6.473, 7.236, 12.562], [1.613, 1.115, 16.443], [4.426, 6.954, 13.038], [8.17, 5.561, 15.908], [8.548, 8.29, 18.282], [3.463, 2.162, 15.553], [2.321, 4.504, 15.129], [5.045, 2.961, 18.358], [3.485, 3.314, 14.132], [3.301, 10.126, 16.513], [6.813, 7.831, 20.126], [7.191, 3.749, 16.451], [3.387, 7.824, 19.928], [4.488, 9.314, 14.031], [0.52, 4.131, 14.494], [8.233, 1.522, 16.327]]}, "structure_after_r2SCAN": {"cell_angstrom": [10.5, 10.5, 29.0], "elements": "O O O O O O Si Si O Si Si O Si Si O O O Si O O O O O Si O Si O O O O O O Si O O Si Si Si O Si O O O O Si O O O Si O O Si Si Si O Si O O O Si O Si O O O Si O O O Si O O O Hf O Hf O O Hf O O O O O Hf Hf O O O O O O Hf O Hf O O O O Hf O O O O O O Hf Hf Hf Hf O O Hf O O O Hf Hf O O O Hf O O O Hf Hf Hf O Hf O O O Hf Hf O O Hf O O O O O Hf O Ho Ho O O Ho Ho O Ho O O O O Ti O O O O O Ti Ho", "tags": "010010110101110000001111100001100101110110010101000011100010001111111111211221122212122212112112111122211112121122222122212122222121121112112111111111111111111111111", "positions_angstrom": [[6.141, 8.973, 7.298], [0.55, 1.35, 12.002], [9.391, 1.949, 9.058], [10.166, 5.298, 6.252], [1.548, 8.089, 9.833], [6.963, 2.756, 8.411], [8.343, 3.212, 9.164], [0.729, 8.657, 14.131], [1.742, 6.793, 5.48], [3.189, 8.389, 10.157], [8.683, 5.002, 6.858], [8.739, 0.367, 11.087], [10.524, 0.984, 13.473], [3.588, 8.07, 13.08], [5.403, 3.307, 6.453], [3.148, 7.397, 7.657], [1.824, 9.548, 7.981], [3.17, 6.574, 6.252], [3.683, 3.306, 8.431], [4.172, 9.455, 9.048], [4.162, 1.26, 13.058], [7.293, 9.146, 12.539], [9.621, 5.915, 11.463], [3.906, 3.097, 10.01], [3.203, 8.879, 11.698], [0.199, 6.823, 6.003], [8.494, 9.266, 6.574], [4.538, 7.1, 5.524], [6.724, 8.22, 5.003], [4.179, 4.568, 10.591], [0.368, 3.721, 10.824], [7.877, 6.436, 6.637], [0.592, 8.653, 8.568], [2.556, 2.32, 10.474], [10.077, 9.801, 9.052], [9.021, 0.412, 9.513], [9.794, 6.638, 12.906], [5.173, 6.527, 16.476], [7.638, 0.006, 8.812], [9.506, 4.285, 11.519], [3.725, 6.724, 15.926], [3.407, 5.007, 6.504], [8.854, 4.558, 8.432], [0.502, 5.894, 13.759], [5.357, 8.448, 5.941], [8.372, 6.467, 13.65], [4.016, 9.436, 6.283], [5.164, 3.468, 13.123], [8.147, 7.855, 5.792], [7.968, 3.675, 6.173], [6.979, 1.038, 6.465], [7.304, 10.127, 7.286], [5.36, 2.052, 12.264], [5.057, 5.816, 9.957], [0.299, 2.1, 14.635], [4.506, 4.257, 7.42], [0.11, 7.644, 7.404], [5.345, 5.358, 8.333], [5.364, 7.762, 17.591], [3.329, 9.028, 7.732], [9.567, 7.525, 5.024], [6.842, 2.643, 6.801], [8.238, 3.634, 10.738], [0.206, 8.164, 15.578], [2.0, 3.271, 12.852], [7.849, 0.104, 12.4], [3.998, 7.028, 10.033], [6.75, 1.302, 12.555], [6.331, 6.214, 10.835], [1.373, 2.65, 11.469], [10.276, 8.199, 12.896], [5.103, 2.19, 10.674], [10.396, 3.32, 23.529], [4.725, 0.18, 14.82], [5.168, -0.221, 18.048], [10.394, 10.011, 22.004], [5.145, 8.893, 21.716], [8.461, 5.247, 17.773], [5.219, 6.41, 19.461], [5.144, 6.171, 21.517], [5.145, 3.641, 21.707], [6.892, 3.322, 23.526], [1.739, -0.166, 17.996], [8.644, 8.896, 21.711], [5.14, 1.221, 19.449], [6.894, 4.76, 21.997], [10.397, 6.127, 23.469], [10.392, 0.878, 23.48], [6.8, 4.997, 19.79], [1.644, 8.891, 21.712], [10.392, 5.142, 19.818], [1.834, 5.202, 17.839], [1.644, 7.419, 23.101], [3.521, 4.998, 19.831], [3.384, 3.732, 18.239], [8.645, 3.646, 21.715], [10.219, 0.184, 16.495], [1.662, 7.852, 17.685], [8.69, 2.547, 17.839], [6.89, 9.113, 18.278], [5.152, 0.92, 21.52], [8.644, 6.173, 21.514], [3.391, 8.567, 23.531], [6.914, 2.284, 19.598], [10.448, 2.314, 19.668], [3.395, -0.226, 19.864], [6.937, 3.679, 18.063], [1.644, 2.172, 23.105], [8.692, 1.192, 19.418], [5.144, 7.42, 23.104], [5.161, 5.265, 17.627], [9.566, 3.826, 13.089], [10.397, 4.758, 21.998], [3.395, 6.124, 23.473], [1.649, 6.168, 21.515], [10.393, 8.568, 23.528], [3.394, 10.005, 22.003], [3.409, 9.138, 18.061], [6.894, 6.128, 23.472], [6.895, 8.569, 23.529], [8.646, 0.926, 21.52], [1.594, 1.198, 19.474], [1.646, 3.639, 21.711], [0.982, 10.27, 14.03], [3.396, 3.318, 23.528], [3.395, 4.757, 21.998], [8.644, 7.423, 23.099], [5.146, 2.174, 23.102], [3.397, 0.876, 23.472], [8.699, 6.533, 19.359], [1.64, 0.919, 21.522], [6.905, -0.237, 19.944], [10.43, 7.612, 19.466], [6.895, 10.011, 22.004], [10.388, 9.093, 17.736], [8.15, 0.071, 17.794], [6.376, 6.419, 15.448], [8.645, 2.173, 23.106], [1.776, 2.515, 17.7], [10.291, -0.241, 19.667], [6.899, 0.878, 23.48], [10.366, 4.537, 15.863], [3.338, 2.334, 19.699], [1.641, 6.538, 19.378], [8.956, 0.558, 13.618], [10.434, 3.858, 18.056], [1.698, 6.41, 15.847], [2.211, 7.993, 13.998], [6.501, 0.285, 15.499], [6.399, 7.192, 12.758], [1.722, 0.931, 16.089], [4.292, 6.672, 12.895], [8.205, 5.241, 15.492], [8.607, 8.008, 17.794], [3.613, 1.999, 15.358], [2.408, 4.347, 14.987], [5.092, 2.699, 17.924], [3.558, 3.182, 13.994], [3.37, 9.908, 16.097], [6.891, 7.58, 19.677], [7.25, 3.429, 16.016], [3.494, 7.554, 19.45], [4.729, 8.991, 13.798], [0.626, 4.055, 14.257], [8.308, 1.298, 15.931]]}, "notes_on_the_results": {"known_limit": "Where our DFT code holds a lanthanide's 4f shell in the core, it uses pslibrary's PAW files with an added f projector. That projector was set by agreement with VASP, so a repeat in VASP isn't wholly independent. "}, "run_times": ["melt and quench of 2 cells with the learned potential PET-MAD, 64 runs (165 atoms): 2,099 to 6,058 s each on 4 vCPUs (AMD EPYC, Intel Xeon).", "r²SCAN relaxation in our DFT code, 128 runs (165 atoms): 140 to 911 s each on 16 vCPUs (AMD EPYC, Intel Xeon).", "HSE06 single point in our DFT code, 4 runs (165 atoms): 481 to 736 s each on 16 vCPUs (AMD EPYC)."]}